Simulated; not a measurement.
{"formula": "Ti5NbSn2", "space_group": "I4/mmm", "property": "plasma frequency and Fermi velocity", "method": {"name": "r²SCAN", "program": "The DFT code and BoltzTraP2 26.3.1", "known_error": "In our tests on 28 metals, its plasma frequencies missed the measured ones by 13% in the median and were mostly too high, most of all in the magnets Fe and FeSn, at 1.7 and 2.6 times the measured."}, "notes": ["BoltzTraP2 interpolated the bands from 150 irreducible k-points. The sums over the Fermi surface are at 300 K, without spin–orbit coupling. The plasma frequency is Drude's, unscreened. All electrons are taken to have one mean free path λ, which isn't calculated. Correlations that make electrons heavier are left out.", "These are the figures of the magnetic order that is given, and can change much with that order.", "The remaining notes are on the crystal's structure and ground state.", "r²SCAN can give a metal moments that are too large, or that the real one lacks, and can choose the wrong order."], "caution": "The crystal's structure or ground state is in some doubt; see the notes after the results.", "structure": {"cell": {"a": 6.197, "c": 7.506}, "sites": [["Ti", "2a", 0, 0, 0], ["Ti", "8f", 0.25, 0.25, 0.25], ["Nb", "2b", 0, 0, 0.5], ["Sn", "4c", 0, 0.5, 0]], "relaxed_in": "r²SCAN", "starting_structure": "a calculated one from the Alexandria database"}, "values": {"plasma_frequency_eV": 2.73, "rms_fermi_velocity_1e5_m_per_s": 2.69, "resistivity_times_mean_free_path_1e-16_ohm_m2": 19.0, "lowest_plasma_frequency_eV": 2.5, "highest_plasma_frequency_eV": 2.84, "resistivity_times_mean_free_path_along_best_axis_1e-16_ohm_m2": 17.5, "resistivity_times_mean_free_path_along_worst_axis_1e-16_ohm_m2": 22.8, "spin_polarisation_of_current_percent": 1}, "ground_state": {"method": "r²SCAN", "program": "dft", "energy_above_hull_meV_per_atom": 40, "magnetic_order": "ferromagnetic"}, "notes_on_the_results": {"notes": ["The plasma frequency is 2.84 eV in the ab plane and 2.50 along c, with a root mean square of 2.73.", "The resistivity times λ is 17.5 × 10⁻¹⁶ Ω m² in the ab plane and 22.8 along c, with a harmonic mean of 19.0.", "The mean plasma frequency is 1.95 eV for the majority spin and 1.92 eV for the minority spin, which add in squares. In these sums the two spins have 0.25 and 0.46 states per eV and atom, with root-mean-square velocities of 3.20 and 2.35 × 10⁵ m/s. With one relaxation time, the current's spin polarisation is 1%, in favour of the majority spin.", "The remaining notes are on the crystal's structure and ground state.", "Another structure of this formula, one from OQMD in space group P-4m2, lies 11 meV per atom below the crystal."]}, "run_times": {"this_property": ["r²SCAN single point with band energies, 3 runs (8 atoms, 9×9×9 k-mesh, spin-polarised): from 9 s (bands at 59 k-points) to 19 s (bands at 320 k-points) on 16 vCPUs (AMD EPYC), summing to 38 s.", "BoltzTraP2, band interpolation and Boltzmann transport, 2 runs (8 atoms): 6 s (14 bands, 59 irreducible k-points) and 7 s (15 bands, 150 irreducible k-points) on 4 vCPUs (AMD EPYC).", "Together these used 11 vCPU-minutes."]}}